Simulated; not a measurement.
{"formula": "CoCN2", "space_group": "P6_3/mmc", "property": "band gap", "method": {"name": "HSE06, without phonons or spin–orbit coupling", "program": "dft", "known_error": "In our tests on 44 magnetic insulators of 3d metals, HSE06 missed the measured gap, mostly an edge of absorption, by 0.7 eV on average, and was usually too wide."}, "notes": ["HSE06 can open a false gap in a magnetic chalcogenide, pnictide or intermetallic compound of V, Cr, Fe, Co or Ni that is really a metal, or make a real gap far too wide: in one of our tests three times the measured one.", "Excitations within a partly filled d shell can absorb light far below this gap.", "The remaining notes are on the crystal's structure and ground state.", "r²SCAN can choose the wrong magnetic order, or give one to a crystal that really has none.", "r²SCAN puts the magnetic metals Cr, Fe and Co too low in energy beside many of their compounds, so this crystal's energy above the hull may be too high."], "values": {"band_gap_eV": 3.2, "gap_type": "direct", "valence_top_at": "A", "conduction_bottom_at": "A", "least_direct_gap_eV": 3.2}, "structure": {"cell": {"a": 3.171, "c": 9.345}, "sites": [["Co", "2a", 0, 0, 0], ["C", "2c", "1/3", "2/3", 0.25], ["N", "4f", "1/3", "2/3", 0.1187]], "relaxed_in": "r²SCAN", "starting_structure": "a calculated one from the Materials Project"}, "ground_state": {"method": "r²SCAN", "program": "dft", "energy_above_hull_meV_per_atom": 109, "band_gap_eV": 0.93, "magnetic_order": "antiferromagnetic"}, "run_times": {"this_property": ["HSE06 single point with band energies (8 atoms, 147 k-points, bands at 8 k-points, spin-polarised): 22 s on 16 vCPUs (AMD EPYC)."]}}